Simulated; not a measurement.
{"formula": "AuInSb2", "space_group": "P2/m", "property": "orbital make-up of the electronic states", "method": {"name": "r²SCAN+rVV10, with Löwdin's projections of the states", "program": "our DFT code", "known_error": "In our tests on 61 crystals, our DFT code and VASP agreed within 0.05 eV on a centre and 1 point on a share nine times in ten, but another choice of orbitals often changes a share by 10 to 60% of itself, and typically moves a centre by 0.1 eV, or by 0.3 for an early metal's d and 0.7 for a metal's p."}, "notes": ["Our DFT code projects the states on free atoms' orbitals, made orthogonal by Löwdin's method, and our own script averages over energy, so counts and shares are approximate.", "A shell's centre is the mean energy of the middle 80% of its filled states, over all its element's atoms, and its marks are the means around their 10% and 90% points. Its count includes its share of the bonds, so a formally empty shell has one too.", "Energies are from the Fermi level, and states are counted down to −12 eV, or −17 for In 5s, In 5p, Sb 5s and Sb 5p. A shell may have gaps between its marks, so its centre is a mean and needn't be a level. Weight in a distant band can pull a mark far out, and the centre too.", "Densities of states are of both spins, and are converged to about 5%, except beside narrow peaks and in dips. Those at the Fermi level are averaged over about 0.1 eV, so beside a steep edge they take in its tail.", "The rest of the states lies in shells that aren't named, such as most elements' outer s, or in no orbital, as between the atoms. Most metals' empty p shells aren't projected on, so their neighbours' counts and shares take in part of that weight.", "These states are calculated without spin–orbit coupling, which would split Au 5d, In 5p and Sb 5p."], "values": {"filled_shells": {"Au 5d": {"electrons_per_atom": 9.6, "centre_eV": -5.18, "lower_mark_eV": -6.2, "upper_mark_eV": -4.0}, "In 5s": {"electrons_per_atom": 1.6, "centre_eV": -4.71, "lower_mark_eV": -8.0, "upper_mark_eV": -1.3}, "In 5p": {"electrons_per_atom": 1.6, "centre_eV": null, "lower_mark_eV": null, "upper_mark_eV": -0.4}, "Sb 5s": {"electrons_per_atom": 1.7, "centre_eV": -9.39, "lower_mark_eV": -11.6, "upper_mark_eV": -3.5}, "Sb 5p": {"electrons_per_atom": 3.3, "centre_eV": -3.4, "lower_mark_eV": -7.2, "upper_mark_eV": -0.8}}, "states_at_the_fermi_level_per_eV_per_atom": 0.46, "mean_states_per_eV_per_atom_in_ranges_from_the_fermi_level": {"−1.5 to 0 eV": 0.39, "−0.3 to 0 eV": 0.38, "0 to 0.3 eV": 0.49, "0 to 1.5 eV": 0.46}, "shares_at_the_fermi_level_percent": {"Sb 5p": 41, "In 5p": 32, "Sb 5s": 7, "Au 5d": 7, "In 5s": 5, "the rest": 7}, "states_at_the_fermi_level_per_eV_per_atom_of_its_element": {"Au 5d": 0.13, "In 5s": 0.094, "In 5p": 0.58, "Sb 5s": 0.065, "Sb 5p": 0.38}}, "structure": {"cell": {"a": 4.944, "b": 4.186, "c": 5.26, "beta": 107.33}, "sites": [["Au", "1a", 0, 0, 0], ["In", "1g", 0.5, 0, 0.5], ["Sb", "2n", 0.2321, 0.5, 0.7955]], "relaxed_in": "r²SCAN+rVV10", "starting_structure": "a calculated one from the Alexandria database"}, "ground_state": {"method": "r²SCAN+rVV10", "program": "our DFT code", "energy_above_hull_meV_per_atom": 86, "magnetic_order": "none"}, "notes_on_the_results": {"notes": ["Part of In 5p lies far down, among the s bands, which pull its lower mark down to −10.9 eV, and can pull its centre too, which comes out at −4.26 eV, so neither is given as a value.", "Within 1.5 eV of the Fermi level the density of states, per eV and atom and averaged over about 0.1 eV, is highest (0.50) at +0.15 eV. Within 1.5 eV of the Fermi level it is lowest (0.34) at −0.55 eV."]}, "run_times": {"this_property": ["Our DFT code, r²SCAN+rVV10 single point with density of states (4 atoms, 504 k-points, 2,912-point k-mesh for the density of states): 18 s on 16 vCPUs (AMD EPYC)."]}}